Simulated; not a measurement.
{"formula": "CsYP2Se4S3", "space_group": "C2", "property": "Bader charges", "method": {"name": "r²SCAN+rVV10, with Bader's analysis of the density", "program": "our DFT code", "known_error": "In our tests on over 100 crystals, our DFT code's and VASP's mean charges of an element differed by 0.01 e in the median, and by about 0.3 e at most, in perchlorates, where our DFT code's match a calculation with all the electrons."}, "notes": ["Sites are numbered by element in the order of the structure's list, and are given only where an element's atoms differ by 0.05 e or more.", "A Bader charge is not an oxidation state: in a salt it's usually smaller, and in an alloy it also counts how the atoms share the space.", "Our own script averages the atoms' charges, and gives any maximum of the density on a bond between two like atoms of a non-metal or metalloid to those atoms.", "The remaining notes are on the crystal's structure and ground state.", "The gap in r²SCAN+rVV10 is typically 20 to 30% too narrow, by our tests."], "values": {"mean_charges_e": {"Cs": 0.85, "Y": 1.99, "P": 0.98, "Se": -0.59, "S": -0.82}, "charges_of_unlike_sites_e": {"S1": -0.61, "S2": -0.92}, "mean_basin_volumes_Å3": {"Cs": 39.1, "Y": 15.2, "P": 12.8, "Se": 35.8, "S": 30.8}}, "structure": {"cell": {"a": 9.246, "b": 10.364, "c": 6.723, "beta": 101.22}, "sites": [["Cs", "2a", 0, 0, 0], ["Y", "2b", 0, 0.6009, 0.5], ["P", "4c", 0.1878, 0.2529, 0.5935], ["Se", "4c", 0.166, 0.6319, 0.1887], ["Se", "4c", 0.2213, 0.7828, 0.6785], ["S", "2b", 0, 0.1284, 0.5], ["S", "4c", 0.1315, 0.4063, 0.7475]], "relaxed_in": "r²SCAN+rVV10", "starting_structure": "a calculated one from the Open Quantum Materials Database"}, "ground_state": {"method": "r²SCAN+rVV10", "program": "our DFT code", "energy_above_hull_meV_per_atom": 41, "magnetic_order": "none"}, "run_times": {"this_property": ["Our DFT code, r²SCAN+rVV10 single point with Bader charges (11 atoms, 128 k-points): 23 s on 16 vCPUs (Intel Xeon)."]}}